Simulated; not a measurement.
{"formula": "ZnPt3O8", "space_group": "R-3m", "property": "orbital make-up of the electronic states", "method": {"name": "r²SCAN+rVV10, with Löwdin's projections of the states", "program": "our DFT code", "known_error": "In our tests on 61 crystals, our DFT code and VASP agreed within 0.05 eV on a centre and 1 point on a share nine times in ten, but another choice of orbitals often changes a share by 10 to 60% of itself, and typically moves a centre by 0.1 eV, or by 0.3 for an early metal's d and 0.7 for a metal's p."}, "notes": ["Our DFT code projects the states on free atoms' orbitals, made orthogonal by Löwdin's method, and our own script averages over energy, so counts and shares are approximate.", "A shell's centre is the mean energy of the middle 80% of its filled states, over all its element's atoms, and its marks are the means around their 10% and 90% points. Its count includes its share of the bonds, so a formally empty shell has one too.", "What a shell has below the lowest energy that is counted, as in the 2s bands of N, O and F, is left out, so its count can be short.", "In our tests against measurement (in arXiv:1505.05245 and arXiv:2007.11150), r²SCAN put the d states of Zn and Cd 1.6 to 3.2 eV too high.", "Energies are from the Fermi level, and states are counted down to −12 eV, or −17 for Zn 3d. A shell may have gaps between its marks, so its centre is a mean and needn't be a level. Weight in a distant band can pull a mark far out, and the centre too.", "Densities of states are of both spins, and are converged to about 5%, except beside narrow peaks and in dips. Those at the Fermi level are averaged over about 0.1 eV, so beside a steep edge they take in its tail.", "The rest of the states lies in shells that aren't named, such as most elements' outer s, or in no orbital, as between the atoms. Most metals' empty p shells aren't projected on, so their neighbours' counts and shares take in part of that weight.", "These states are calculated without spin–orbit coupling, which would split Pt 5d.", "The remaining notes are on the crystal's structure and ground state.", "Without a U, r²SCAN+rVV10 can turn an insulating oxide or halide with moments into a metal.", "r²SCAN+rVV10 can give a metal moments that are too large, or that the real one lacks, and can choose the wrong order."], "values": {"filled_shells": {"Zn 3d": {"electrons_per_atom": 9.9, "centre_eV": -5.18, "lower_mark_eV": -6.5, "upper_mark_eV": -3.3}, "Pt 5d": {"electrons_per_atom": 7.5, "centre_eV": -4.15, "lower_mark_eV": -7.4, "upper_mark_eV": -0.9}, "O 2p": {"electrons_per_atom": 4.8, "centre_eV": -3.85, "lower_mark_eV": -7.1, "upper_mark_eV": -0.9}}, "states_at_the_fermi_level_per_eV_per_atom": 0.26, "mean_states_per_eV_per_atom_in_ranges_from_the_fermi_level": {"−1.5 to 0 eV": 0.69, "−0.3 to 0 eV": 0.17, "0 to 0.3 eV": 0.3, "0 to 1.5 eV": 0.11}, "shares_at_the_fermi_level_percent": {"O 2p": 58, "Pt 5d": 34, "Zn 3d": 3, "the rest": 5}, "states_at_the_fermi_level_per_eV_per_atom_of_its_element": {"Zn 3d": 0.091, "Pt 5d": 0.36, "O 2p": 0.23}}, "structure": {"cell": {"a": 6.211, "c": 12.484}, "sites": [["Zn", "3a", 0, 0, 0], ["Pt", "9e", 0.5, 0, 0], ["O", "6c", 0, 0, 0.2561], ["O", "18h", 0.1599, 0.8401, 0.593]], "relaxed_in": "r²SCAN+rVV10", "starting_structure": "a calculated one from the Alexandria database"}, "ground_state": {"method": "r²SCAN+rVV10", "program": "our DFT code", "energy_above_hull_meV_per_atom": 160, "magnetic_order": "ferromagnetic"}, "notes_on_the_results": {"notes": ["Within 1.5 eV of the Fermi level the density of states, per eV and atom and averaged over about 0.1 eV, is highest (0.99) at −1.25 eV. It stays above half of that from −2.98 to −0.38 eV, which reaches beyond those 1.5 eV. Within 1.5 eV of the Fermi level it is lowest (0.000) at +1.10 eV."]}, "run_times": {"this_property": ["Our DFT code, r²SCAN+rVV10 single point with density of states (12 atoms, 7×7×7 k-mesh, 13×13×13 k-mesh for the density of states, spin-polarised): 35 s on 16 vCPUs (AMD EPYC)."]}}